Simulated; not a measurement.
{"formula": "Y2PtAgAl4", "space_group": "Amm2", "property": "Bader charges", "method": {"name": "r²SCAN, with Bader's analysis of the density", "program": "our DFT code", "known_error": "In our tests on over 100 crystals, our DFT code's and VASP's mean charges of an element differed by 0.01 e in the median, and by about 0.3 e at most, in perchlorates, where our DFT code's match a calculation with all the electrons."}, "notes": ["Sites are numbered by element in the order of the structure's list, and are given only where an element's atoms differ by 0.05 e or more.", "A Bader charge is not an oxidation state: in a salt it's usually smaller, and in an alloy it also counts how the atoms share the space.", "Our own script averages the atoms' charges, and gives any maximum of the density on a bond between two like atoms of a non-metal or metalloid to those atoms.", "Electrons between the atoms, as in an electride, count as an atom's unless the density has a maximum there.", "The values leave out spin–orbit coupling."], "structure": {"cell": {"a": 6.828, "b": 4.364, "c": 10.29}, "sites": [["Y", "2a", 0, 0, 0], ["Y", "2b", 0.5, 0, 0.1523], ["Pt", "2a", 0, 0, 0.2831], ["Ag", "2b", 0.5, 0, 0.8678], ["Al", "4c", 0.192, 0, 0.7123], ["Al", "4c", 0.2986, 0, 0.4388]], "relaxed_in": "r²SCAN", "starting_structure": "a calculated one from the Open Quantum Materials Database"}, "values": {"mean_charges_e": {"Y": 1.61, "Pt": -3.79, "Ag": -2.43, "Al": 0.75}, "charges_of_unlike_sites_e": {"Al1": 0.9, "Al2": 0.6}, "mean_basin_volumes_Å3": {"Y": 15.9, "Pt": 35.6, "Ag": 29.1, "Al": 14.2}}, "ground_state": {"method": "r²SCAN", "program": "our DFT code", "energy_above_hull_meV_per_atom": 28, "magnetic_order": "none"}, "run_times": {"this_property": ["Our DFT code, r²SCAN single point with Bader charges (8 atoms, 576 k-points): 31 s on 4 vCPUs (AMD EPYC)."]}}